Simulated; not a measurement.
{"material": "amorphous Si₀.₉Ga₀.₁O₁.₄₂N₀.₃₅ on Ga₂AsSb", "family": "amorphous insulators on silicon, germanium and other cubic channels", "design": {"channel": "Ga2AsSb", "host": "Si", "guest": "Ga", "share": 0.1, "nitrogen": 0.2}, "what": "one periodic stack of amorphous Si₀.₉Ga₀.₁O₁.₄₂N₀.₃₅ and Ga₂AsSb(001), with two interfaces", "formula": "Ga54As20N24O93Sb20Si54", "method": "A stack is periodic, with two abrupt interfaces on Ga₂AsSb(001), and has no native oxide, interlayer, hydrogen or fixed charge. Both of the channel's faces end in Ga. The insulator has just enough extra anions to take the electrons of the faces' cut bonds. The channel is an unstrained, ordered cell of eight atoms, and not a random alloy. The insulator was melted and quenched between the faces by the learned potential PET-MAD, with every mass set to 25 u, under restraints that keep the channel whole, its back bonds free of anions, the anions apart and the film unpolarised. Then r²SCAN relaxed it for up to about eight steps at one k-point, with the channel's inner planes held, and lined up the two sides by the potentials at their atoms. The insulator's edges are medians over 5 cells of the glass alone, which PET-MAD quenched and r²SCAN relaxed. They are from PBE0 with 1/ε∞ of exact exchange, in one snapshot of PET-MAD's zero-point and 300 K vibrations. The channel's edges are HSE06's at r²SCAN's lattice, with the valence edge raised as spin–orbit coupling raises r²SCAN's. The code is our DFT code, but for the channel's lattice and spin–orbit shift and the glass's ε∞, which are VASP's.", "check_against_measurements": {"summary": "This method failed its check, against internal photoemission from one group on 12 channels and photoemission from seven groups on silicon. Between channels, a change in the insulator's conduction edge over the channel's valence edge was 0.68 eV off (root mean square), where 0.5 was allowed and predicting no change gives 0.70. A change of insulator was 0.69 eV off for electrons, against 0.64, and 0.87 for holes, against 0.92. Without silica, both were about twice as far off as predicting no change. Against internal photoemission, the conduction edges of insulators other than silica lay 0.5 eV too low on silicon, on average, and 0.5 eV too high on germanium. Barriers for holes were 0.7 eV too high on average, and Al₂O₃'s and HfO₂'s on silicon 0.9 to 2.3 eV too high. Nine of the alloy channels weren't compared, SiGe among them. The channel's gap, which the barrier for electrons subtracts, is unchecked, as are the density, the permittivity and the bonds.", "properties": {}}, "caveats": ["The potential feels no long-range field, and it sets where the ions near the interface end up, and so the interface's dipole. Melting eight pairs again in r²SCAN moved their mean barriers by up to 0.7 eV, and the standard errors leave that out.", "A stack has a gap if r²SCAN gives it over 0.3 eV at its one k-point. The others are averaged in, and the mean is unsound if they are the majority.", "By our own rule, a cell is partly crystallised if its cations' strongest Bragg peak is over half a perfect crystal's. Glassy ones have 0.15 to 0.4 of it, and some lie between.", "The hybrid's gaps of these glasses can miss those of real films by about 2 eV either way. Silica's is 9.9 eV against a measured 8.9 (Afanas'ev and Stesmans, 2000)."], "this_stack": {"electron_barrier_ev": null, "hole_barrier_ev": null, "r2scan_gap_at_one_k_point_ev": 0.009}, "mean_of_all_stacks": {"electron_barrier_ev": null, "hole_barrier_ev": null, "percent_with_a_gap": 40.0}, "partly_crystallised": false, "strongest_bragg_peak_of_the_cations": 0.165, "mean_atom_of_the_channel_faces": {"bonds_to_insulator_anions": 1.75, "bonds_to_insulator_cations": 0.125, "bonds_along_the_face": 0.125, "share_with_under_four_bonds": 0.188}, "largest_force_left_ev_angstrom": 0.133, "quench_ps": 13.8, "structure_from_learned_potential": {"lattice_angstrom": [[11.814, 0.0, 0.0], [0.0, 11.814, 0.0], [0.0, 0.0, 34.302]], "sites_fractional": [["Ga", 0.0042, 0.9963, 0.4255], ["Ga", 0.203, 0.2284, 0.4185], ["Ga", 0.9777, 0.4465, 0.4417], ["Ga", 0.2508, 0.789, 0.4335], ["Ga", 0.5175, 0.0057, 0.4322], ["Ga", 0.7655, 0.2711, 0.4211], ["Ga", 0.5784, 0.5118, 0.4252], ["Ga", 0.7368, 0.7641, 0.4279], ["As", 0.1095, 0.3816, 0.3864], ["Sb", 0.3829, 0.1306, 0.3889], ["As", 0.1213, 0.8696, 0.3852], ["Sb", 0.3786, 0.6236, 0.398], ["As", 0.6426, 0.3808, 0.3766], ["Sb", 0.8779, 0.123, 0.383], ["As", 0.6216, 0.8842, 0.3867], ["Sb", 0.8846, 0.6227, 0.3929], ["Ga", 0.0084, 0.25, 0.3418], ["Ga", 0.2434, 0.0012, 0.3447], ["Ga", 0.0047, 0.7409, 0.3444], ["Ga", 0.2454, 0.508, 0.3469], ["Ga", 0.5118, 0.2542, 0.3426], ["Ga", 0.7406, 0.0013, 0.3425], ["Ga", 0.5, 0.7441, 0.3464], ["Ga", 0.7576, 0.5166, 0.3419], ["As", 0.125, 0.125, 0.3013], ["Sb", 0.375, 0.375, 0.3013], ["As", 0.125, 0.625, 0.3013], ["Sb", 0.375, 0.875, 0.3013], ["As", 0.625, 0.125, 0.3013], ["Sb", 0.875, 0.375, 0.3013], ["As", 0.625, 0.625, 0.3013], ["Sb", 0.875, 0.875, 0.3013], ["Ga", 0.0087, 0.0, 0.2583], ["Ga", 0.2413, 0.25, 0.2583], ["Ga", 0.0087, 0.5, 0.2583], ["Ga", 0.2413, 0.75, 0.2583], ["Ga", 0.5087, 0.0, 0.2583], ["Ga", 0.7413, 0.25, 0.2583], ["Ga", 0.5087, 0.5, 0.2583], ["Ga", 0.7413, 0.75, 0.2583], ["As", 0.125, 0.375, 0.2152], ["Sb", 0.375, 0.125, 0.2152], ["As", 0.125, 0.875, 0.2152], ["Sb", 0.375, 0.625, 0.2152], ["As", 0.625, 0.375, 0.2152], ["Sb", 0.875, 0.125, 0.2152], ["As", 0.625, 0.875, 0.2152], ["Sb", 0.875, 0.625, 0.2152], ["Ga", 0.0087, 0.25, 0.1722], ["Ga", 0.2413, 0.0, 0.1722], ["Ga", 0.0087, 0.75, 0.1722], ["Ga", 0.2413, 0.5, 0.1722], ["Ga", 0.5087, 0.25, 0.1722], ["Ga", 0.7413, 0.0, 0.1722], ["Ga", 0.5087, 0.75, 0.1722], ["Ga", 0.7413, 0.5, 0.1722], ["As", 0.125, 0.125, 0.1291], ["Sb", 0.375, 0.375, 0.1291], ["As", 0.125, 0.625, 0.1291], ["Sb", 0.375, 0.875, 0.1291], ["As", 0.625, 0.125, 0.1291], ["Sb", 0.875, 0.375, 0.1291], ["As", 0.625, 0.625, 0.1291], ["Sb", 0.875, 0.875, 0.1291], ["Ga", 0.0058, 0.0115, 0.0863], ["Ga", 0.238, 0.2495, 0.0847], ["Ga", 0.0219, 0.4946, 0.0858], ["Ga", 0.2439, 0.7381, 0.087], ["Ga", 0.5092, 0.0069, 0.086], ["Ga", 0.7474, 0.2401, 0.0839], ["Ga", 0.5132, 0.4985, 0.0867], ["Ga", 0.742, 0.7465, 0.087], ["As", 0.1208, 0.3668, 0.041], ["Sb", 0.3633, 0.1131, 0.0411], ["As", 0.1177, 0.8683, 0.0496], ["Sb", 0.3779, 0.6142, 0.0442], ["As", 0.6283, 0.3698, 0.0416], ["Sb", 0.8939, 0.1391, 0.036], ["As", 0.6355, 0.8835, 0.0473], ["Sb", 0.8846, 0.6245, 0.0458], ["Ga", 0.9991, 0.2707, 0.9745], ["Ga", 0.2602, 0.9257, 0.003], ["Ga", 0.9459, 0.8159, 0.0122], ["Ga", 0.2633, 0.4676, 1.0], ["Ga", 0.4652, 0.2827, 0.0061], ["Ga", 0.7898, 0.9608, 0.0051], ["Ga", 0.5087, 0.7645, 0.01], ["Ga", 0.7806, 0.4744, 0.0053], ["Si", 0.3042, 0.4917, 0.6881], ["O", 0.7689, 0.2338, 0.799], ["O", 0.1375, 0.9503, 0.8803], ["O", 0.6304, 0.438, 0.6666], ["Si", 0.0257, 0.6599, 0.8913], ["N", 0.1636, 0.2914, 0.7878], ["O", 0.8566, 0.3612, 0.4476], ["N", 0.6592, 0.6082, 0.5269], ["O", 0.3426, 0.1244, 0.9512], ["O", 0.9818, 0.6531, 0.8475], ["O", 0.5104, 0.7175, 0.6621], ["O", 0.4807, 0.7592, 0.4959], ["Si", 0.0662, 0.5066, 0.7272], ["O", 0.9803, 0.5999, 0.7116], ["O", 0.3381, 0.5076, 0.5706], ["O", 0.1562, 0.6173, 0.5937], ["O", 0.1493, 0.2444, 0.4748], ["Si", 0.4061, 0.8734, 0.5011], ["Si", 0.1325, 0.3408, 0.5103], ["O", 0.2248, 0.62, 0.5187], ["N", 0.2676, 0.8627, 0.4819], ["Si", 0.3102, 0.8516, 0.5816], ["Ga", 0.4874, 0.5374, 0.753], ["Ga", 0.7162, 0.4725, 0.5495], ["O", 0.6467, 0.6371, 0.8459], ["O", 0.6092, 0.6613, 0.991], ["O", 0.0484, 0.2874, 0.6539], ["Si", 0.2332, 0.0656, 0.6292], ["Si", 0.1848, 0.3091, 0.6448], ["O", 0.6335, 0.319, 0.5299], ["Si", 0.7109, 0.6678, 0.7467], ["O", 0.4459, 0.1206, 0.8833], ["Si", 0.6465, 0.7443, 0.6679], ["Ga", 0.3039, 0.5856, 0.8069], ["Si", 0.9012, 0.8713, 0.4968], ["N", 0.5866, 0.6466, 0.7721], ["Si", 0.7174, 0.1078, 0.7885], ["O", 0.3428, 0.7108, 0.9235], ["O", 0.0375, 0.826, 0.4953], ["Si", 0.8601, 0.9334, 0.8468], ["O", 0.3907, 0.8995, 0.5467], ["O", 0.5595, 0.071, 0.9466], ["Si", 0.8777, 0.9776, 0.582], ["N", 0.3883, 0.4683, 0.7847], ["Ga", 0.3087, 0.3454, 0.7985], ["Si", 0.6723, 0.0678, 0.919], ["Si", 0.5979, 0.2934, 0.4835], ["Si", 0.7436, 0.5137, 0.6768], ["N", 0.8394, 0.7098, 0.7651], ["O", 0.9539, 0.581, 0.9216], ["O", 0.7553, 0.5413, 0.9555], ["O", 0.5219, 0.5613, 0.611], ["N", 0.7955, 0.7839, 0.48], ["Si", 0.9088, 0.0496, 0.9294], ["N", 0.6549, 0.7275, 0.917], ["O", 0.5804, 0.4165, 0.4663], ["O", 0.0099, 0.9764, 0.9484], ["O", 0.306, 0.1168, 0.4998], ["Si", 0.1618, 0.9996, 0.7099], ["O", 0.0251, 0.7836, 0.9134], ["Si", 0.718, 0.9905, 0.6445], ["O", 0.8692, 0.4621, 0.5506], ["Si", 0.0989, 0.8972, 0.922], ["O", 0.1413, 0.0716, 0.8176], ["O", 0.2578, 0.6871, 0.7691], ["Si", 0.9425, 0.723, 0.7284], ["Si", 0.8424, 0.2553, 0.899], ["N", 0.3197, 0.5676, 0.6454], ["O", 0.4344, 0.5489, 0.5029], ["N", 0.979, 0.8945, 0.8247], ["O", 0.2572, 0.2015, 0.6285], ["O", 0.0464, 0.7592, 0.7612], ["O", 0.1585, 0.6226, 0.8916], ["O", 0.3033, 0.9601, 0.6102], ["O", 0.8561, 0.4372, 0.6661], ["O", 0.586, 0.0744, 0.8046], ["O", 0.1242, 0.0697, 0.5996], ["O", 0.9653, 0.3745, 0.8167], ["N", 0.8307, 0.0039, 0.6753], ["Si", 0.7723, 0.1193, 0.6967], ["Si", 0.2603, 0.6003, 0.9213], ["O", 0.8877, 0.0046, 0.8863], ["O", 0.9363, 0.0965, 0.567], ["Si", 0.1385, 0.6749, 0.5519], ["O", 0.0504, 0.983, 0.6839], ["O", 0.9448, 0.9144, 0.6175], ["N", 0.9262, 0.1894, 0.9346], ["O", 0.9721, 0.1723, 0.7851], ["O", 0.6615, 0.1057, 0.665], ["Si", 0.1814, 0.7967, 0.7675], ["O", 0.0118, 0.6376, 0.5389], ["N", 0.588, 0.8315, 0.8353], ["Si", 0.3157, 0.5184, 0.5247], ["O", 0.6863, 0.4169, 0.5959], ["O", 0.2091, 0.5614, 0.9629], ["Si", 0.9503, 0.525, 0.5205], ["Si", 0.6756, 0.7536, 0.8704], ["O", 0.8539, 0.2306, 0.6925], ["Si", 0.9411, 0.9166, 0.6669], ["O", 0.4084, 0.9261, 0.9144], ["Si", 0.0944, 0.4115, 0.8042], ["O", 0.6725, 0.7611, 0.7134], ["O", 0.1468, 0.0727, 0.4404], ["N", 0.2096, 0.8852, 0.9521], ["O", 0.4944, 0.333, 0.612], ["Ga", 0.5425, 0.2618, 0.5698], ["O", 0.8632, 0.5719, 0.4864], ["O", 0.1931, 0.8591, 0.8096], ["O", 0.3744, 0.7439, 0.6011], ["O", 0.6397, 0.9938, 0.8816], ["O", 0.4869, 0.3352, 0.8961], ["Si", 0.5423, 0.6355, 0.4976], ["N", 0.4824, 0.9892, 0.4844], ["O", 0.2808, 0.2655, 0.8976], ["O", 0.2474, 0.0383, 0.6753], ["Si", 0.1102, 0.9451, 0.8331], ["Si", 0.7505, 0.65, 0.4903], ["N", 0.3727, 0.3557, 0.9663], ["N", 0.767, 0.9976, 0.8169], ["O", 0.2661, 0.3599, 0.6788], ["O", 0.752, 0.0103, 0.5984], ["Si", 0.8676, 0.4795, 0.9316], ["O", 0.909, 0.9765, 0.4665], ["N", 0.1816, 0.8151, 0.5571], ["O", 0.662, 0.8648, 0.6453], ["O", 0.9106, 0.4125, 0.9746], ["O", 0.7238, 0.6352, 0.6533], ["Si", 0.4332, 0.6499, 0.6311], ["O", 0.8966, 0.2076, 0.8586], ["Si", 0.1503, 0.8855, 0.5142], ["O", 0.7767, 0.012, 0.949], ["O", 0.3918, 0.2538, 0.8281], ["Si", 0.2767, 0.2472, 0.9442], ["N", 0.6362, 0.6402, 0.4543], ["O", 0.4776, 0.2267, 0.4837], ["N", 0.1163, 0.0296, 0.5206], ["O", 0.1555, 0.2571, 0.9642], ["O", 0.7324, 0.5461, 0.7228], ["N", 0.8318, 0.3922, 0.8984], ["O", 0.8741, 0.9005, 0.5424], ["Si", 0.9399, 0.3337, 0.6811], ["Si", 0.1786, 0.108, 0.4856], ["Si", 0.2475, 0.5226, 0.6062], ["O", 0.1804, 0.4055, 0.611], ["Si", 0.5782, 0.4398, 0.6229], ["O", 0.1005, 0.2469, 0.545], ["O", 0.4282, 0.5089, 0.7056], ["O", 0.4186, 0.6706, 0.8293], ["Si", 0.4013, 0.2467, 0.8733], ["Si", 0.6345, 0.6221, 0.9464], ["O", 0.5443, 0.5134, 0.9402], ["Si", 0.4407, 0.114, 0.5072], ["Si", 0.8994, 0.2529, 0.8145], ["O", 0.2593, 0.3966, 0.5128], ["Si", 0.0697, 0.1153, 0.5596], ["O", 0.2, 0.4689, 0.8293], ["O", 0.3432, 0.5015, 0.9053], ["Si", 0.4446, 0.4327, 0.9256], ["O", 0.7191, 0.1889, 0.9061], ["O", 0.4788, 0.1335, 0.552], ["O", 0.2062, 0.8865, 0.7321], ["N", 0.3956, 0.8497, 0.9881], ["Si", 0.548, 0.6964, 0.8179], ["N", 0.0405, 0.4401, 0.4949], ["O", 0.8012, 0.8125, 0.8609], ["O", 0.0116, 0.3834, 0.7174], ["O", 0.0727, 0.5135, 0.7736], ["Ga", 0.936, 0.7444, 0.808], ["Si", 0.1096, 0.1591, 0.7824], ["O", 0.6773, 0.2076, 0.4592], ["Si", 0.6296, 0.9687, 0.8336], ["O", 0.1456, 0.101, 0.7411], ["Si", 0.3422, 0.8355, 0.9421], ["Si", 0.4365, 0.0556, 0.924], ["N", 0.9206, 0.796, 0.6888], ["O", 0.728, 0.1025, 0.7411], ["O", 0.1907, 0.5343, 0.71]]}, "structure_after_r2scan": {"lattice_angstrom": [[11.814, 0.0, 0.0], [0.0, 11.814, 0.0], [0.0, 0.0, 34.302]], "sites_fractional": [["Ga", 0.0039, 0.987, 0.4266], ["Ga", 0.2017, 0.2203, 0.421], ["Ga", 0.9534, 0.4287, 0.4454], ["Ga", 0.2485, 0.7854, 0.433], ["Ga", 0.5375, 0.0364, 0.4388], ["Ga", 0.748, 0.2583, 0.4189], ["Ga", 0.5608, 0.5071, 0.4216], ["Ga", 0.7272, 0.7552, 0.4281], ["As", 0.1023, 0.3729, 0.39], ["Sb", 0.3828, 0.1287, 0.391], ["As", 0.1199, 0.8655, 0.3846], ["Sb", 0.3744, 0.6241, 0.3965], ["As", 0.6391, 0.3793, 0.3743], ["Sb", 0.8784, 0.1179, 0.3846], ["As", 0.6201, 0.8915, 0.3905], ["Sb", 0.8801, 0.6168, 0.3944], ["Ga", 0.0062, 0.2475, 0.3426], ["Ga", 0.2444, 0.0013, 0.3454], ["Ga", 0.0009, 0.7365, 0.3445], ["Ga", 0.2398, 0.5026, 0.3477], ["Ga", 0.507, 0.25, 0.3425], ["Ga", 0.7393, 0.9983, 0.3435], ["Ga", 0.5015, 0.7489, 0.3473], ["Ga", 0.7574, 0.5155, 0.3413], ["As", 0.125, 0.125, 0.3013], ["Sb", 0.375, 0.375, 0.3013], ["As", 0.125, 0.625, 0.3013], ["Sb", 0.375, 0.875, 0.3013], ["As", 0.625, 0.125, 0.3013], ["Sb", 0.875, 0.375, 0.3013], ["As", 0.625, 0.625, 0.3013], ["Sb", 0.875, 0.875, 0.3013], ["Ga", 0.0087, 0.0, 0.2583], ["Ga", 0.2413, 0.25, 0.2583], ["Ga", 0.0087, 0.5, 0.2583], ["Ga", 0.2413, 0.75, 0.2583], ["Ga", 0.5087, 0.0, 0.2583], ["Ga", 0.7413, 0.25, 0.2583], ["Ga", 0.5087, 0.5, 0.2583], ["Ga", 0.7413, 0.75, 0.2583], ["As", 0.125, 0.375, 0.2152], ["Sb", 0.375, 0.125, 0.2152], ["As", 0.125, 0.875, 0.2152], ["Sb", 0.375, 0.625, 0.2152], ["As", 0.625, 0.375, 0.2152], ["Sb", 0.875, 0.125, 0.2152], ["As", 0.625, 0.875, 0.2152], ["Sb", 0.875, 0.625, 0.2152], ["Ga", 0.0087, 0.25, 0.1722], ["Ga", 0.2413, 0.0, 0.1722], ["Ga", 0.0087, 0.75, 0.1722], ["Ga", 0.2413, 0.5, 0.1722], ["Ga", 0.5087, 0.25, 0.1722], ["Ga", 0.7413, 0.0, 0.1722], ["Ga", 0.5087, 0.75, 0.1722], ["Ga", 0.7413, 0.5, 0.1722], ["As", 0.125, 0.125, 0.1291], ["Sb", 0.375, 0.375, 0.1291], ["As", 0.125, 0.625, 0.1291], ["Sb", 0.375, 0.875, 0.1291], ["As", 0.625, 0.125, 0.1291], ["Sb", 0.875, 0.375, 0.1291], ["As", 0.625, 0.625, 0.1291], ["Sb", 0.875, 0.875, 0.1291], ["Ga", 0.0048, 0.012, 0.0858], ["Ga", 0.2374, 0.2502, 0.085], ["Ga", 0.0208, 0.496, 0.086], ["Ga", 0.2416, 0.7398, 0.0867], ["Ga", 0.5067, 0.0079, 0.0862], ["Ga", 0.7444, 0.243, 0.0835], ["Ga", 0.5114, 0.5006, 0.086], ["Ga", 0.7427, 0.7452, 0.0864], ["As", 0.1165, 0.3644, 0.0422], ["Sb", 0.357, 0.1081, 0.0407], ["As", 0.1108, 0.8658, 0.0493], ["Sb", 0.371, 0.6118, 0.0428], ["As", 0.6224, 0.3692, 0.0405], ["Sb", 0.8872, 0.1382, 0.0351], ["As", 0.6287, 0.8809, 0.0475], ["Sb", 0.8848, 0.6228, 0.0437], ["Ga", 0.9829, 0.2584, 0.9718], ["Ga", 0.2496, 0.9244, 0.0021], ["Ga", 0.9381, 0.8166, 0.0102], ["Ga", 0.2544, 0.4623, 0.9996], ["Ga", 0.4566, 0.278, 0.0057], ["Ga", 0.7806, 0.9593, 0.0053], ["Ga", 0.503, 0.7655, 0.0084], ["Ga", 0.7764, 0.471, 0.0049], ["Si", 0.2862, 0.4731, 0.6872], ["O", 0.7464, 0.2212, 0.7971], ["O", 0.1194, 0.9395, 0.8792], ["O", 0.6159, 0.4262, 0.6635], ["Si", 0.0157, 0.6479, 0.8902], ["N", 0.1414, 0.2806, 0.7868], ["O", 0.829, 0.3441, 0.4512], ["N", 0.6435, 0.5908, 0.5254], ["O", 0.3258, 0.1196, 0.9504], ["O", 0.9726, 0.6419, 0.8461], ["O", 0.4927, 0.7004, 0.6638], ["O", 0.4758, 0.7524, 0.4929], ["Si", 0.0476, 0.4939, 0.7254], ["O", 0.965, 0.591, 0.7095], ["O", 0.3268, 0.5011, 0.5695], ["O", 0.1437, 0.6041, 0.593], ["O", 0.1454, 0.2309, 0.477], ["Si", 0.4015, 0.8664, 0.5007], ["Si", 0.1201, 0.3249, 0.5126], ["O", 0.2074, 0.6071, 0.5172], ["N", 0.2617, 0.8551, 0.4819], ["Si", 0.2994, 0.8381, 0.5811], ["Ga", 0.4656, 0.5265, 0.7525], ["Ga", 0.6967, 0.4508, 0.5457], ["O", 0.6275, 0.6243, 0.8446], ["O", 0.604, 0.6618, 0.9898], ["O", 0.027, 0.2774, 0.6505], ["Si", 0.2169, 0.0498, 0.6281], ["Si", 0.1646, 0.2953, 0.6421], ["O", 0.6192, 0.3121, 0.5229], ["Si", 0.6918, 0.6547, 0.7459], ["O", 0.4305, 0.1166, 0.8827], ["Si", 0.6276, 0.7327, 0.6679], ["Ga", 0.279, 0.5776, 0.8069], ["Si", 0.8948, 0.8534, 0.4961], ["N", 0.5665, 0.6338, 0.771], ["Si", 0.696, 0.0948, 0.7867], ["O", 0.33, 0.7053, 0.9227], ["O", 0.0311, 0.808, 0.4942], ["Si", 0.8419, 0.9228, 0.8447], ["O", 0.3846, 0.8813, 0.5469], ["O", 0.5427, 0.0629, 0.9458], ["Si", 0.8633, 0.9602, 0.5813], ["N", 0.3622, 0.4602, 0.7834], ["Ga", 0.2836, 0.3369, 0.8001], ["Si", 0.6549, 0.0566, 0.918], ["Si", 0.5682, 0.282, 0.4792], ["Si", 0.726, 0.504, 0.6751], ["N", 0.8213, 0.6963, 0.7646], ["O", 0.9443, 0.5659, 0.9193], ["O", 0.7464, 0.5354, 0.9546], ["O", 0.5089, 0.552, 0.61], ["N", 0.7882, 0.7661, 0.4804], ["Si", 0.8907, 0.0374, 0.9276], ["N", 0.6389, 0.7159, 0.9146], ["O", 0.5438, 0.3966, 0.4578], ["O", 0.9913, 0.9635, 0.9468], ["O", 0.2932, 0.0984, 0.5099], ["Si", 0.1439, 0.9883, 0.7092], ["O", 0.0127, 0.7705, 0.9127], ["Si", 0.6985, 0.9769, 0.6427], ["O", 0.8483, 0.4512, 0.5537], ["Si", 0.0834, 0.8862, 0.9211], ["O", 0.1209, 0.0619, 0.8166], ["O", 0.2395, 0.6766, 0.768], ["Si", 0.9252, 0.7104, 0.7288], ["Si", 0.8235, 0.2442, 0.8974], ["N", 0.3061, 0.5504, 0.645], ["O", 0.4188, 0.542, 0.501], ["N", 0.9611, 0.8847, 0.823], ["O", 0.2347, 0.1862, 0.6262], ["O", 0.0282, 0.7482, 0.7606], ["O", 0.1492, 0.613, 0.8902], ["O", 0.2927, 0.9488, 0.6088], ["O", 0.8373, 0.4272, 0.6635], ["O", 0.5654, 0.0611, 0.803], ["O", 0.1066, 0.0464, 0.5992], ["O", 0.9412, 0.3625, 0.8143], ["N", 0.8107, 0.9905, 0.674], ["Si", 0.7518, 0.1078, 0.6948], ["Si", 0.2498, 0.5936, 0.9208], ["O", 0.8667, 0.9913, 0.8848], ["O", 0.9201, 0.0805, 0.567], ["Si", 0.1241, 0.6622, 0.5513], ["O", 0.031, 0.9714, 0.6838], ["O", 0.9274, 0.8972, 0.6175], ["N", 0.9099, 0.1772, 0.9321], ["O", 0.9505, 0.16, 0.7832], ["O", 0.6434, 0.0938, 0.6623], ["Si", 0.163, 0.7867, 0.7668], ["O", 0.9963, 0.6225, 0.5396], ["N", 0.5696, 0.8191, 0.834], ["Si", 0.3016, 0.509, 0.5237], ["O", 0.6469, 0.3822, 0.59], ["O", 0.1988, 0.5556, 0.9625], ["Si", 0.9339, 0.508, 0.5234], ["Si", 0.6596, 0.7418, 0.8679], ["O", 0.8333, 0.2191, 0.6895], ["Si", 0.9231, 0.9056, 0.6663], ["O", 0.3903, 0.9221, 0.9132], ["Si", 0.0703, 0.4, 0.8027], ["O", 0.6569, 0.7501, 0.7131], ["O", 0.1497, 0.0617, 0.4419], ["N", 0.1943, 0.8776, 0.9516], ["O", 0.4614, 0.3248, 0.6123], ["Ga", 0.5379, 0.2626, 0.5711], ["O", 0.849, 0.5511, 0.4875], ["O", 0.1753, 0.8487, 0.8088], ["O", 0.3596, 0.731, 0.6022], ["O", 0.622, 0.9815, 0.8806], ["O", 0.4765, 0.33, 0.8965], ["Si", 0.5296, 0.6256, 0.4959], ["N", 0.4754, 0.9865, 0.4866], ["O", 0.2684, 0.2639, 0.8975], ["O", 0.2293, 0.023, 0.6742], ["Si", 0.0921, 0.9349, 0.8322], ["Si", 0.7386, 0.6338, 0.49], ["N", 0.3606, 0.3501, 0.9662], ["N", 0.7469, 0.9852, 0.8151], ["O", 0.2435, 0.3441, 0.6769], ["O", 0.7361, 0.9908, 0.5968], ["Si", 0.8548, 0.4682, 0.9301], ["O", 0.9013, 0.9568, 0.4647], ["N", 0.1714, 0.8016, 0.5564], ["O", 0.6396, 0.8529, 0.6449], ["O", 0.8986, 0.4021, 0.9728], ["O", 0.7068, 0.626, 0.6522], ["Si", 0.4173, 0.6363, 0.6314], ["O", 0.8752, 0.1956, 0.8566], ["Si", 0.1415, 0.8719, 0.5135], ["O", 0.7597, 0.0024, 0.948], ["O", 0.3787, 0.2544, 0.8283], ["Si", 0.2628, 0.2441, 0.944], ["N", 0.6275, 0.6264, 0.4534], ["O", 0.45, 0.2171, 0.486], ["N", 0.0993, 0.0141, 0.5196], ["O", 0.1403, 0.2556, 0.963], ["O", 0.7139, 0.5345, 0.7212], ["N", 0.8119, 0.3811, 0.8976], ["O", 0.8675, 0.8835, 0.5417], ["Si", 0.9199, 0.3224, 0.6783], ["Si", 0.1738, 0.0947, 0.4881], ["Si", 0.2348, 0.5089, 0.605], ["O", 0.1669, 0.3915, 0.608], ["Si", 0.5512, 0.426, 0.6222], ["O", 0.0878, 0.2289, 0.5465], ["O", 0.41, 0.4834, 0.7059], ["O", 0.3995, 0.6558, 0.8286], ["Si", 0.389, 0.2442, 0.8736], ["Si", 0.6249, 0.6135, 0.946], ["O", 0.5328, 0.5064, 0.9419], ["Si", 0.4296, 0.104, 0.5121], ["Si", 0.8769, 0.24, 0.8125], ["O", 0.2448, 0.3861, 0.5137], ["Si", 0.0542, 0.0966, 0.5595], ["O", 0.1757, 0.4584, 0.828], ["O", 0.3345, 0.4962, 0.9049], ["Si", 0.4334, 0.4266, 0.9262], ["O", 0.7005, 0.1779, 0.905], ["O", 0.4822, 0.1293, 0.5546], ["O", 0.1876, 0.8747, 0.7311], ["N", 0.3842, 0.8447, 0.9868], ["Si", 0.528, 0.6841, 0.8169], ["N", 0.0208, 0.4184, 0.498], ["O", 0.7851, 0.7979, 0.8572], ["O", 0.991, 0.3722, 0.7148], ["O", 0.0492, 0.5016, 0.7718], ["Ga", 0.9171, 0.7337, 0.8083], ["Si", 0.0885, 0.1479, 0.7813], ["O", 0.635, 0.1838, 0.4518], ["Si", 0.6102, 0.9573, 0.8326], ["O", 0.1267, 0.0899, 0.7401], ["Si", 0.3273, 0.8299, 0.9411], ["Si", 0.4194, 0.0511, 0.9233], ["N", 0.8991, 0.7857, 0.6894], ["O", 0.7068, 0.0905, 0.739], ["O", 0.1738, 0.5185, 0.7093]]}, "definitions": "The barrier for holes is the channel's valence edge less the insulator's, and that for electrons is the insulator's conduction edge less the channel's. By our own rule, the glass's valence edge passes over one filled level for every 20 anions, which in oxides usually puts it 0.2 to 0.7 eV under the highest, and with nitrogen can put it further. Its conduction edge passes over up to as many empty levels that are spread over fewer than ten atoms.", "notes_on_the_results": {"why_null": "Most of this design's stacks have no gap, so charge can cross their interfaces and pin the line-up. The mean barriers are left null, as are those of each stack with no gap."}, "run_times": ["r²SCAN and HSE06 on the channel's crystal in our DFT code (8 atoms): 91 s on 16 vCPUs (AMD EPYC).", "melt, quench and vibrations of the glass with PET-MAD, 6 runs (119 atoms): 2,761 to 3,071 s each on 4 vCPUs (AMD EPYC).", "r²SCAN relaxation of the glass in our DFT code, 5 runs (119 atoms): 201 to 391 s each on 16 vCPUs (Intel Xeon).", "levels of the glass in our DFT code, once with HSE06 and twice with dielectric-dependent PBE0, 5 runs (119 atoms): 186 to 902 s each on 16 vCPUs (AMD EPYC, Intel Xeon).", "r²SCAN relaxation of the glass in our DFT code, with no result: 1,004 s on 16 vCPUs (Intel Xeon).", "melt and quench of the insulator on the channel with PET-MAD, 10 runs (265 atoms): 810 to 1,502 s each on 16 vCPUs (AMD EPYC, Intel Xeon).", "r²SCAN relaxation of the stack in our DFT code, 10 runs (265 atoms): 335 to 1,090 s each on 16 vCPUs (AMD EPYC, Intel Xeon)."]}